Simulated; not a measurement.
{"formula": "Sc3PdPt2", "space_group": "P-3m1", "property": "orbital make-up of the electronic states", "method": {"name": "r²SCAN, with Löwdin's projections of the states", "program": "our DFT code", "known_error": "In our tests on 61 crystals, our DFT code and VASP agreed within 0.05 eV on a centre and 1 point on a share nine times in ten, but another choice of orbitals often changes a share by 10 to 60% of itself, and typically moves a centre by 0.1 eV, or by 0.3 for an early metal's d and 0.7 for a metal's p."}, "notes": ["Our DFT code projects the states on free atoms' orbitals, made orthogonal by Löwdin's method, and our own script averages over energy, so counts and shares are approximate.", "A shell's centre is the mean energy of the middle 80% of its filled states, over all its element's atoms, and its marks are the means around their 10% and 90% points. Its count includes its share of the bonds, so a formally empty shell has one too.", "Energies are from the Fermi level, and states are counted down to −12 eV, or −17 for Sc 3d. A shell may have gaps between its marks, so its centre is a mean and needn't be a level. Weight in a distant band can pull a mark far out, and the centre too.", "Densities of states are of both spins, and are converged to about 5%, except beside narrow peaks and in dips. Those at the Fermi level are averaged over about 0.1 eV, so beside a steep edge they take in its tail.", "The rest of the states lies in shells that aren't named, such as most elements' outer s, or in no orbital, as between the atoms. Most metals' empty p shells aren't projected on, so their neighbours' counts and shares take in part of that weight.", "The d shell of Sc is wide enough to take in part of the neighbours' states, so its weight in the filled states and at the Fermi level can be too high.", "These states are calculated without spin–orbit coupling, which would split Pt 5d."], "values": {"filled_shells": {"Sc 3d": {"electrons_per_atom": 1.8, "centre_eV": -2.89, "lower_mark_eV": -5.1, "upper_mark_eV": -0.4}, "Pd 4d": {"electrons_per_atom": 9.3, "centre_eV": -3.6, "lower_mark_eV": -4.8, "upper_mark_eV": -2.3}, "Pt 5d": {"electrons_per_atom": 9.0, "centre_eV": -3.9, "lower_mark_eV": -4.9, "upper_mark_eV": -2.5}}, "states_at_the_fermi_level_per_eV_per_atom": 0.56, "mean_states_per_eV_per_atom_in_ranges_from_the_fermi_level": {"−1.5 to 0 eV": 0.44, "−0.3 to 0 eV": 0.53, "0 to 0.3 eV": 0.62, "0 to 1.5 eV": 1.07}, "shares_at_the_fermi_level_percent": {"Sc 3d": 49, "Pt 5d": 13, "Pd 4d": 7, "the rest": 31}, "states_at_the_fermi_level_per_eV_per_atom_of_its_element": {"Sc 3d": 0.55, "Pd 4d": 0.24, "Pt 5d": 0.21}}, "structure": {"cell": {"a": 4.645, "c": 5.694}, "sites": [["Sc", "1a", 0, 0, 0], ["Sc", "2d", "1/3", "2/3", 0.3303], ["Pd", "1b", 0, 0, 0.5], ["Pt", "2d", "1/3", "2/3", 0.8237]], "relaxed_in": "r²SCAN", "starting_structure": "a calculated one from the Alexandria database"}, "ground_state": {"method": "r²SCAN", "program": "our DFT code", "energy_above_hull_meV_per_atom": 0, "magnetic_order": "none"}, "notes_on_the_results": {"notes": ["Within 1.5 eV of the Fermi level the density of states, per eV and atom and averaged over about 0.1 eV, is highest (1.83) at the upper end of that range. Within 1.5 eV of the Fermi level it is lowest (0.28) at −1.05 eV."]}, "run_times": {"this_property": ["Our DFT code, r²SCAN single point with density of states (6 atoms, 486 k-points, 3,072-point k-mesh for the density of states): 11 s on 16 vCPUs (AMD EPYC)."]}}